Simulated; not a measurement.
{"material": "amorphous SiO₂/largely crystalline HfO₂ with an oxide layer of 75% Sr and 25% Ge", "family": "dipole layers between amorphous silica and largely crystalline hafnia", "design": {"dopant": "Ge", "codopant": "Sr", "share": 75}, "added_cations_1e14_per_cm2": {"Ge": 1.81, "Sr": 5.44}, "method": "Learned potentials made this structure. NEP89 quenched the two films, and PET-MAD relaxed them, and then, with every mass set to 25 u, melted the middle of the stack at 5000 K, held it at 3200 K for 4.5 ps, cooled it to 1400 K in 9 ps and then to 100 K, and relaxed it. r²SCAN at 500 eV (PAW, Γ point, dipole correction) then relaxed it for up to 12 steps, towards 0.12 eV/Å. Atoms tagged 0 stayed where the potentials put them, and those tagged 2 moved as one body. The undoped stacks' and crystalline oxides' values were calculated beforehand in the DFT code, with the same PAW files. A threshold shift is the vacuum step of a blank, which is the same stack with a layer of HfO₂, less this stack's.", "check_against_measurements": "This method missed its check: for six elements, differences between mean shifts were 0.32 V off, where 0.25 was allowed and predicting no change gives 0.44. That supports a large change's direction, and not its size. The other quantities are unchecked. No measured shift was compared for Ge. Measured with Sr alone, in other stacks: the most negative of five caps of unknown dose (Kirsch et al., Applied Physics Letters, 2008), whose shifts were 0.25 to 0.6 V in size (Sivasubramani et al., VLSI Symposium 2007).", "limits": "There is no silicon channel, gate metal or fixed charge, and the layer was put at the interface by hand. The potentials have no explicit long-range electrostatics. PET-MAD's energies favour large dipoles more than r²SCAN's do, so it probably exaggerates differences between layers. The slab's free faces can set its gap. The melt's height is fixed by an assumed volume for each oxide, which the added thickness mostly repeats.", "note": "This is one small glass. Its step scatters from glass to glass by 0.6 to 1.2 V, depending on the layer, so only the mean of many is a prediction. A state's shares are as the DFT code divides it among the atoms, and another division would give other shares.", "zero_of_the_shifts": "The blank only adds HfO₂ to HfO₂, which should shift nothing, yet its vacuum step lies 0.26 ± 0.05 V from that of the stack with no layer, for an unknown cause. So the zero of these shifts is unsure by about that much, and those from the blank were mostly more negative than the measured ones.", "threshold_shift_of_all_cells_V": {"mean": -0.923, "standard_error": 0.083, "cells": 128, "mean_from_the_stack_with_no_layer": -0.659}, "r2SCAN": {"vacuum_step_hafnia_less_silica_eV": -1.948, "slab_gap_eV": 3.251, "highest_filled_state_shares": {"O": 0.93, "Si": 0.05, "Hf": 0.0, "Ge": 0.0, "Sr": 0.01}, "lowest_empty_state_shares": {"O": 0.54, "Si": 0.02, "Hf": 0.31, "Ge": 0.03, "Sr": 0.1}, "threshold_shift_V": 0.858, "largest_force_left_eV_per_angstrom": 0.097, "dopants": {"Ge": {"effective_coordination_number": 3.89, "oxygen_bond_angstrom": 1.746, "share_of_its_oxygens_on_Si": 0.29, "share_of_its_oxygens_on_Hf": 0.14}, "Sr": {"effective_coordination_number": 4.76, "oxygen_bond_angstrom": 2.5, "share_of_its_oxygens_on_Si": 0.4, "share_of_its_oxygens_on_Hf": 0.52}}, "Si_O_Si_bridges": 44, "oxygens_on_one_Si": 8, "O_O_bonds": 0}, "structure_from_the_learned_potentials": {"cell_angstrom": [10.5, 10.5, 29.0], "elements": "O O O Si O O Si Si O O O O O O Si O O Si Si O O O Si O O Si Si Si Si O O O Si Si O O O O O O O O O Si O Si O O O O O O Si Si Si O Si O Si O Si O O Si O Si Si O O O O O O O Hf Hf O O O Hf O O O Hf O Hf Hf O O O O Hf O Hf O O Hf O Hf O Hf O O Hf O Hf O O O O O O Hf O O O O Hf Hf Hf O O O O O Hf O Hf O O O Hf Hf Hf O O Hf O Hf O O O O O Ge Ge Sr Sr O O Sr Sr O Sr O O O Sr O O O O", "tags": "010101000100110001111001111100000010100001110011001100111000000011110011212111122111122221111111211112222122122221112211222111121211211221221121111111111111111111", "positions_angstrom": [[1.491, 1.993, 8.649], [2.308, 4.927, 9.521], [9.067, 2.102, 5.143], [4.944, 9.836, 11.57], [9.126, 8.83, 7.301], [4.733, 9.051, 10.177], [10.117, 4.784, 8.025], [3.852, 3.66, 6.312], [1.049, 8.034, 7.367], [2.44, 10.176, 9.889], [8.272, 7.332, 5.3], [5.706, 0.946, 7.87], [6.971, 2.201, 9.606], [0.493, 1.1, 10.924], [5.2, 6.271, 6.926], [8.322, 10.027, 5.105], [3.523, 3.583, 7.872], [1.135, 0.658, 9.55], [3.469, 6.072, 9.548], [8.805, 4.647, 13.254], [9.063, 9.458, 11.622], [2.605, 4.09, 5.4], [10.39, 8.672, 8.303], [0.226, 10.223, 8.611], [8.751, 6.799, 11.573], [6.28, 2.009, 11.078], [7.691, 10.198, 11.315], [8.281, 6.132, 13.011], [1.323, 4.971, 5.774], [8.034, 4.657, 5.497], [4.728, 7.453, 5.921], [4.507, 6.543, 8.374], [7.152, 0.854, 8.621], [3.943, 8.838, 6.216], [2.721, 7.48, 9.895], [4.949, 4.838, 6.222], [10.086, 4.576, 9.581], [9.481, 3.463, 7.321], [6.614, 1.457, 5.424], [8.233, 0.871, 7.402], [0.058, 4.29, 5.035], [7.458, 10.175, 9.692], [4.523, 5.455, 10.638], [3.334, 8.908, 9.379], [1.112, 4.947, 7.402], [1.286, 8.006, 5.755], [7.584, 1.272, 11.843], [3.377, 2.923, 10.447], [4.82, 10.1, 5.79], [6.773, 6.34, 7.188], [5.632, 3.346, 11.734], [10.18, 7.916, 9.707], [9.26, 3.594, 5.703], [5.319, 1.043, 6.28], [2.507, 3.314, 9.087], [0.516, 8.084, 12.308], [4.172, 4.051, 11.357], [9.29, 6.03, 7.385], [9.034, 8.709, 5.676], [0.013, 8.662, 5.027], [8.076, 6.075, 6.304], [2.578, 8.879, 5.366], [1.52, 6.485, 5.277], [8.101, 0.973, 5.779], [6.48, 9.397, 12.067], [0.286, 7.648, 13.872], [9.742, 8.015, 11.242], [0.348, 3.331, 16.223], [3.565, 8.89, 7.795], [4.25, 2.17, 5.884], [3.207, 4.454, 12.595], [5.102, 0.907, 11.158], [6.963, 5.317, 23.267], [9.297, 7.041, 14.07], [4.251, 5.554, 23.367], [4.63, 9.099, 19.519], [1.332, 6.438, 14.182], [2.576, 3.544, 19.936], [6.226, 0.039, 19.804], [4.368, 1.652, 23.406], [8.275, 0.203, 23.409], [2.148, 1.143, 15.161], [7.939, 7.465, 16.362], [9.864, 1.514, 19.391], [8.179, 2.018, 18.232], [7.032, 7.245, 22.581], [1.469, 3.51, 21.798], [5.329, 7.267, 23.8], [0.049, 3.434, 23.386], [8.468, 1.215, 21.027], [2.789, 5.44, 17.996], [9.189, 8.954, 16.391], [8.26, 7.312, 19.145], [4.169, 5.409, 19.527], [5.592, 5.171, 17.805], [0.209, 8.439, 17.755], [9.625, 9.025, 23.202], [0.226, 7.146, 20.12], [1.658, 7.045, 18.576], [5.29, 7.09, 19.475], [1.294, 3.731, 18.004], [8.092, 8.003, 23.973], [8.378, 6.127, 21.436], [9.241, 5.054, 22.961], [5.758, 1.901, 21.973], [6.929, 3.579, 18.509], [2.782, 2.061, 22.325], [4.961, 5.341, 21.552], [0.485, 10.232, 20.086], [2.397, 4.967, 22.804], [3.046, 10.443, 23.566], [8.55, 8.958, 21.492], [6.453, 3.823, 21.819], [5.979, 8.928, 17.76], [2.64, 6.506, 20.372], [5.275, 3.557, 19.83], [10.324, 6.714, 23.446], [4.24, 8.881, 23.036], [6.952, 0.332, 17.837], [3.968, 2.21, 18.938], [4.698, 3.602, 23.881], [5.559, 10.462, 23.527], [8.086, 3.241, 22.865], [3.41, 9.471, 21.217], [8.095, 5.075, 17.863], [9.337, 5.46, 19.618], [3.097, 8.38, 18.29], [9.452, 1.746, 22.743], [3.121, 2.881, 17.372], [0.273, 0.297, 23.354], [5.695, 2.074, 17.622], [6.75, 6.968, 17.956], [6.895, 0.061, 21.901], [9.641, 8.799, 19.738], [0.948, 1.669, 18.247], [2.944, 7.295, 23.262], [1.754, 0.165, 21.833], [3.657, 0.327, 18.912], [1.361, 6.772, 22.055], [5.866, 8.716, 21.633], [0.446, 1.837, 21.268], [0.122, 5.037, 21.39], [0.903, 8.741, 22.169], [7.721, 4.058, 20.267], [2.792, 5.456, 13.986], [1.333, 2.655, 14.901], [5.543, 8.127, 14.222], [4.637, 4.016, 15.907], [10.187, 3.555, 19.34], [0.62, 2.513, 13.362], [1.997, 10.32, 17.176], [9.756, 3.219, 11.482], [7.791, 10.302, 16.048], [1.686, 0.252, 12.834], [8.843, 10.077, 18.363], [0.239, 5.6, 17.978], [3.954, 9.541, 12.77], [9.358, 5.13, 15.72], [2.467, 4.072, 15.018], [0.258, 8.897, 14.924], [6.804, 6.434, 13.449], [4.133, 6.212, 14.718]]}, "structure_after_r2SCAN": {"cell_angstrom": [10.5, 10.5, 29.0], "elements": "O O O Si O O Si Si O O O O O O Si O O Si Si O O O Si O O Si Si Si Si O O O Si Si O O O O O O O O O Si O Si O O O O O O Si Si Si O Si O Si O Si O O Si O Si Si O O O O O O O Hf Hf O O O Hf O O O Hf O Hf Hf O O O O Hf O Hf O O Hf O Hf O Hf O O Hf O Hf O O O O O O Hf O O O O Hf Hf Hf O O O O O Hf O Hf O O O Hf Hf Hf O O Hf O Hf O O O O O Ge Ge Sr Sr O O Sr Sr O Sr O O O Sr O O O O", "tags": "010101000100110001111001111100000010100001110011001100111000000011110011212111122111122221111111211112222122122221112211222111121211211221221121111111111111111111", "positions_angstrom": [[1.491, 1.993, 8.649], [2.325, 4.896, 9.55], [9.067, 2.102, 5.143], [5.084, 9.696, 11.61], [9.126, 8.83, 7.301], [4.795, 9.05, 10.156], [10.117, 4.784, 8.025], [3.852, 3.66, 6.312], [1.049, 8.034, 7.367], [2.461, 10.154, 9.89], [8.272, 7.332, 5.3], [5.706, 0.946, 7.87], [6.968, 2.156, 9.626], [0.524, 1.072, 10.906], [5.2, 6.271, 6.926], [8.322, 10.027, 5.105], [3.523, 3.583, 7.872], [1.154, 0.645, 9.528], [3.49, 6.047, 9.57], [9.1, 4.608, 13.398], [9.186, 9.409, 11.615], [2.605, 4.09, 5.4], [10.39, 8.672, 8.303], [0.235, 10.219, 8.6], [9.046, 6.715, 11.724], [6.352, 1.914, 11.116], [7.811, 10.139, 11.288], [8.574, 6.094, 13.183], [1.323, 4.971, 5.774], [8.034, 4.657, 5.497], [4.728, 7.453, 5.921], [4.507, 6.543, 8.374], [7.152, 0.854, 8.621], [3.943, 8.838, 6.216], [2.774, 7.47, 9.927], [4.949, 4.838, 6.222], [10.105, 4.554, 9.581], [9.481, 3.463, 7.321], [6.614, 1.457, 5.424], [8.233, 0.871, 7.402], [0.058, 4.29, 5.035], [7.53, 10.167, 9.673], [4.515, 5.406, 10.684], [3.384, 8.894, 9.385], [1.112, 4.947, 7.402], [1.286, 8.006, 5.755], [7.685, 1.205, 11.845], [3.453, 2.86, 10.397], [4.82, 10.1, 5.79], [6.773, 6.34, 7.188], [5.743, 3.289, 11.703], [10.23, 7.894, 9.705], [9.26, 3.594, 5.703], [5.319, 1.043, 6.28], [2.525, 3.294, 9.086], [0.723, 8.121, 12.279], [4.273, 3.942, 11.336], [9.29, 6.03, 7.385], [9.034, 8.709, 5.676], [0.013, 8.662, 5.027], [8.076, 6.075, 6.304], [2.578, 8.879, 5.366], [1.52, 6.485, 5.277], [8.101, 0.973, 5.779], [6.633, 9.286, 12.026], [0.675, 7.514, 13.799], [9.901, 7.984, 11.268], [0.632, 2.468, 16.281], [3.565, 8.89, 7.795], [4.25, 2.17, 5.884], [3.4, 4.134, 12.681], [5.177, 0.816, 11.32], [7.452, 4.329, 23.188], [9.645, 7.058, 14.191], [4.74, 4.566, 23.288], [5.053, 8.165, 19.4], [1.553, 6.167, 13.84], [3.032, 2.598, 19.844], [6.68, -0.944, 19.725], [4.856, 0.664, 23.327], [8.764, -0.785, 23.33], [2.611, 0.791, 14.883], [8.478, 6.532, 16.393], [10.323, 0.535, 19.318], [8.622, 1.045, 18.2], [7.521, 6.257, 22.501], [1.958, 2.522, 21.718], [5.818, 6.279, 23.72], [0.538, 2.447, 23.307], [8.947, 0.232, 20.951], [3.305, 4.549, 17.902], [9.588, 8.123, 16.248], [8.679, 6.34, 19.126], [4.651, 4.474, 19.469], [6.067, 4.253, 17.739], [0.62, 7.45, 17.618], [10.114, 8.037, 23.123], [0.688, 6.211, 20.053], [2.124, 6.138, 18.5], [5.72, 6.168, 19.396], [1.714, 2.78, 17.983], [8.58, 7.015, 23.894], [8.867, 5.14, 21.356], [9.73, 4.066, 22.881], [6.247, 0.913, 21.894], [7.395, 2.634, 18.392], [3.27, 1.073, 22.245], [5.45, 4.354, 21.473], [0.922, 9.248, 20.011], [2.886, 3.979, 22.724], [3.535, 9.456, 23.487], [9.039, 7.97, 21.412], [6.942, 2.835, 21.739], [6.39, 7.984, 17.651], [3.117, 5.575, 20.286], [5.738, 2.59, 19.727], [10.813, 5.726, 23.367], [4.729, 7.893, 22.957], [7.378, -0.597, 17.776], [4.429, 1.286, 18.786], [5.187, 2.614, 23.802], [6.048, 9.474, 23.447], [8.575, 2.254, 22.786], [3.893, 8.511, 21.127], [8.586, 4.12, 17.776], [9.789, 4.494, 19.557], [3.516, 7.501, 18.162], [9.941, 0.758, 22.664], [3.54, 1.998, 17.246], [0.762, -0.691, 23.274], [6.144, 1.105, 17.549], [7.214, 6.043, 17.886], [7.384, -0.926, 21.821], [10.085, 7.825, 19.606], [1.406, 0.702, 18.158], [3.433, 6.307, 23.183], [2.243, -0.823, 21.754], [4.114, -0.594, 18.766], [1.85, 5.784, 21.976], [6.354, 7.728, 21.554], [0.933, 0.852, 21.19], [0.613, 4.057, 21.306], [1.392, 7.753, 22.09], [8.169, 3.102, 20.166], [2.972, 5.162, 14.029], [1.603, 2.192, 14.841], [5.713, 7.949, 14.373], [4.714, 3.593, 15.915], [10.631, 2.569, 19.303], [0.722, 2.252, 13.388], [2.456, 9.532, 16.881], [9.913, 3.19, 11.522], [8.08, 9.363, 15.936], [1.898, 0.068, 12.627], [9.284, 9.123, 18.226], [0.733, 4.654, 17.985], [4.13, 9.289, 12.803], [9.969, 4.522, 15.712], [2.415, 3.863, 15.105], [0.867, 8.588, 14.986], [7.098, 6.425, 13.562], [4.28, 5.923, 14.811]]}, "run_times": ["melt and quench of 2 cells with the learned potential PET-MAD, 64 runs (162 atoms): 2,434 to 6,188 s each on 4 vCPUs (AMD EPYC, Intel Xeon).", "r²SCAN relaxation, 128 runs (162 atoms): 106 to 1,242 s each on 16 vCPUs (AMD EPYC, Intel Xeon).", "HSE06 single point, 4 runs (162 atoms): 413 to 866 s each on 16 vCPUs (AMD EPYC, Intel Xeon)."]}